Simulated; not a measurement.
{"formula": "CsSrCrCl6", "space_group": "P312", "property": "Bader charges", "method": {"name": "r²SCAN+U+rVV10 (U = 1 eV on Cr), with Bader's analysis of the density", "program": "our DFT code", "known_error": "In our tests on over 100 crystals, our DFT code's and VASP's mean charges of an element differed by 0.01 e in the median, and by about 0.3 e at most, in perchlorates, where our DFT code's match a calculation with all the electrons."}, "notes": ["A Bader charge is not an oxidation state: in a salt it's usually smaller, and in an alloy it also counts how the atoms share the space.", "Our own script averages the atoms' charges, and gives any maximum of the density on a bond between two like atoms of a non-metal or metalloid to those atoms.", "The remaining notes are on the crystal's structure and ground state.", "In our tests on five chlorides and bromides, the gap in r²SCAN with a U was up to 1.5 eV too narrow.", "r²SCAN+U+rVV10 can choose the wrong magnetic order, or give one to a crystal that really has none."], "caution": "The crystal's structure or ground state is in some doubt; see the notes after the results.", "values": {"mean_charges_e": {"Cs": 0.9, "Sr": 1.63, "Cr": 1.68, "Cl": -0.7}, "mean_basin_volumes_Å3": {"Cs": 39.1, "Sr": 19.1, "Cr": 9.2, "Cl": 33.7}}, "structure": {"cell": {"a": 6.931, "c": 7.342}, "sites": [["Cs", "1a", 0, 0, 0], ["Sr", "1d", "1/3", "2/3", 0.5], ["Cr", "1f", "2/3", "1/3", 0.5], ["Cl", "6l", 0.3934, 0.0542, 0.6904]], "relaxed_in": "r²SCAN+U+rVV10 (U = 1 eV on Cr)", "starting_structure": "a calculated one from the Alexandria database"}, "ground_state": {"method": "r²SCAN+U+rVV10", "program": "our DFT code", "energy_above_hull_meV_per_atom": 92, "magnetic_order": "ferromagnetic", "kind_of_order_is_decided_in_this_method": false}, "notes_on_the_results": {"notes": ["The basins leave out 12% of the cell, where the density is under 0.001 electrons per bohr³.", "The remaining notes are on the crystal's structure and ground state.", "The magnetic order is undecided, since the lowest states are too close to rank with confidence.", "The gap depends on the order: in r²SCAN+U+rVV10 and on the same k-points, another state, with opposed spins and no net moment, has a gap that is 0.05 eV wider."]}, "run_times": {"this_property": ["Our DFT code, r²SCAN+U+rVV10 single point with Bader charges (9 atoms, 150 k-points, spin-polarised): 93 s on 4 vCPUs (Intel Xeon)."]}}